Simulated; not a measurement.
{"formula": "CrPS3", "space_group": "Pnma", "property": "band gap and magnetic moments under pressure", "method": {"name": "r²SCAN+rVV10, from cells of slightly less and more volume with the shape and atoms relaxed, at 0 K", "program": "dft", "known_error": "In our tests of r²SCAN on nine mostly stiff crystals without moments, the gap's dE/d ln V was on average 1.0 eV from the measured one and its dE/dP 7 meV per GPa, though a soft crystal's error per GPa can be many times that, and those tests say nothing of a magnet's slopes."}, "notes": ["Its molecules, chains or layers are only weakly bound to one another, so the modulus, and any slope per GPa, is rough.", "The remaining notes are on the crystal's structure and ground state.", "Without a U, the gap in r²SCAN+rVV10 of a compound with moments on an open d shell can be several times too narrow.", "r²SCAN+rVV10 can choose the wrong magnetic order, or give one to a crystal that really has none."], "caution": "Some of these results are doubtful; see the notes after them.", "values": {"gap_slope_with_pressure_meV_per_GPa": -20.0, "gap_slope_with_log_volume_eV": 0.45, "least_direct_gap_slope_with_log_volume_eV": 0.34, "log_moment_slope_with_log_volume": 0.13, "hydrostatic_bulk_modulus_GPa": 22.6}, "structure": {"cell": {"a": 8.845, "b": 3.36, "c": 13.14}, "sites": [["Cr", "4c", 0.1365, 0.25, 0.0461], ["P", "4c", 0.0752, 0.25, 0.6438], ["S", "4c", 0.0183, 0.25, 0.8876], ["S", "4c", 0.1757, 0.25, 0.4965], ["S", "4c", 0.2831, 0.25, 0.2049]], "relaxed_in": "r²SCAN+rVV10", "starting_structure": "a guess, made by putting other elements into another crystal's structure, and relaxing or resizing it with learned potentials"}, "ground_state": {"method": "r²SCAN+rVV10", "program": "dft", "energy_above_hull_meV_per_atom": 95, "band_gap_eV": 0.64, "magnetic_order": "antiferromagnetic"}, "notes_on_the_results": {"notes": ["With 2% less and more volume (steps of 0.02 in ln V), and the shape and atoms relaxed, in the same magnetic order, the pressure changes by +0.49 and −0.42 GPa, which is a bulk modulus of 22.6 GPa. Each 1% of volume changes a by 0.41%, b by 0.00% and c by 0.58%.", "The r²SCAN+rVV10 gap changes by −11 meV when squeezed and by +7 meV when stretched, so dE/d ln V is 0.45 eV and dE/dP is −20.0 meV per GPa.", "The least direct gap changes by −3 meV when squeezed and by +10 meV when stretched, so its dE/d ln V is 0.34 eV and its dE/dP is −14.9 meV per GPa. The two sides differ, so that slope is rough.", "The integral of the spin density's size, which is 0.65 μB per atom, changes by −0.26% when squeezed and by +0.24% when stretched, so d ln m/d ln V is 0.13.", "A slope of under 1 eV in the volume is within the method's error, so even its sign is unsure.", "The remaining notes are on the crystal's structure and ground state.", "Against the structure on which the magnetic orders were first compared, the lowest one's relaxation strains the crystal by up to 3.0% and shifts atoms by up to 0.09 Å."]}, "run_times": {"this_property": ["r²SCAN+rVV10 relaxation in a fixed cell, 6 runs (20 atoms, 96 k-points, spin-polarised): from 26 s (1 step) to 81 s (5 steps) on 16 vCPUs (AMD EPYC), summing to 5.1 min.", "r²SCAN+rVV10 single point with band energies, 3 runs (20 atoms, 96 k-points, spin-polarised): from 26 s (bands at 35 k-points) to 30 s (bands at 36 k-points) on 16 vCPUs (AMD EPYC), summing to 84 s.", "Together these used 1.7 vCPU-hours."]}}